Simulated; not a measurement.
{"formula": "C36H34O2", "space_group": "P-1", "property": "effective masses", "method": {"name": "r²SCAN+rVV10 without spin–orbit coupling or phonons, as the bare bands' conductivity masses, averaged over each edge's carriers at 300 K", "program": "The DFT code and BoltzTraP2 26.3.1"}, "notes": ["A carrier's mass is the harmonic mean over directions.", "The distance to the next band is the least at one k-point, among the states within 0.1 eV of the edge.", "A density-of-states mass gives the effective density of states at 300 K, and can lie under the conductivity mass where a band isn't parabolic.", "Values are capped at 50 mₑ. A heavier mass is only rough, and the interpolation's noise can make it far too light.", "Coordinates of k are in the reciprocal axes of the conventional cell."], "caution": "The crystal's structure or ground state is in some doubt; see the notes after the results.", "structure": {"cell": {"a": 4.963, "b": 8.975, "c": 15.194, "alpha": 72.95, "beta": 82.32, "gamma": 77.32}, "sites": [["C", "2i", -0.0474, 0.1327, 0.2028], ["C", "2i", 0.0285, 0.6555, 0.9447], ["C", "2i", 0.0735, 0.0264, 0.7404], ["C", "2i", 0.0539, 0.8165, 0.8893], ["C", "2i", 0.052, 0.7586, 0.3957], ["C", "2i", 0.0976, 0.3347, 0.6305], ["C", "2i", 0.0611, 0.9125, 0.3419], ["C", "2i", 0.2262, 0.1191, 0.7656], ["C", "2i", 0.1878, 0.3651, 0.9852], ["C", "2i", 0.2374, 0.272, 0.7103], ["C", "2i", 0.2187, 0.5216, 0.9297], ["C", "2i", 0.3302, 0.7803, 0.5069], ["C", "2i", 0.3869, 0.2329, 0.9699], ["C", "2i", 0.3609, 0.5942, 0.1479], ["C", "2i", 0.3615, 0.2421, 0.3708], ["C", "2i", 0.3958, 0.7481, 0.0953], ["C", "2i", 0.4524, 0.536, 0.8646], ["C", "2i", 0.4657, 0.6724, 0.5922], ["H", "2i", -0.0101, 0.2137, 0.239], ["H", "2i", 0.1076, 0.4528, 0.5863], ["H", "2i", 0.0717, 0.9001, 0.9267], ["H", "2i", 0.1791, 0.9851, 0.3607], ["H", "2i", 0.1873, 0.8836, 0.5221], ["H", "2i", 0.1824, 0.5807, 0.1971], ["H", "2i", 0.2144, 0.1903, 0.4251], ["H", "2i", 0.3409, 0.0706, 0.8268], ["H", "2i", 0.2457, 0.8501, 0.1063], ["H", "2i", 0.3595, 0.3424, 0.7296], ["H", "2i", 0.3062, 0.6299, 0.645], ["H", "2i", 0.2427, 0.3244, 0.3148], ["H", "2i", 0.3665, 0.1152, 0.0127], ["H", "2i", 0.4869, 0.8238, 0.4531], ["H", "2i", 0.4052, 0.4318, 0.4256], ["H", "2i", 0.4841, 0.6538, 0.826], ["H", "2i", 0.4915, 0.1469, 0.3444], ["O", "2i", 0.1814, 0.6893, 0.475]], "relaxed_in": "r²SCAN+rVV10", "starting_structure": "a measured one from the Crystallography Open Database"}, "values": {"electron_mass_mₑ": 3.3, "electron_masses_by_direction_mₑ": {"at 13° from b": 1.3, "along a": 8.1, "normal to the ab plane": "over 50"}, "electron_density_of_states_mass_mₑ": 3.4, "effective_density_of_conduction_states_at_300_K_per_cm3": 1.6e+20, "conduction_bottom_at": "zone-boundary point k = (0, 0.5, 0)", "distance_to_the_next_conduction_band_eV": 0.82, "hole_mass_mₑ": 7.3, "hole_masses_by_direction_mₑ": {"along b": 3.0, "at 5° from the normal to the bc plane": 12, "normal to the ab plane": "over 50"}, "hole_density_of_states_mass_mₑ": 5.5, "effective_density_of_valence_states_at_300_K_per_cm3": 3.3e+20, "valence_top_at": "zone-boundary point k = (0.5, 0.5, 0.5)", "distance_to_the_next_valence_band_eV": 0.69}, "ground_state": {"method": "r²SCAN+rVV10", "program": "dft", "energy_above_hull_meV_per_atom": 159, "magnetic_order": "none"}, "notes_on_the_results": {"notes": ["Electrons, whose edge lies at the zone-boundary point k = (0, 0.5, 0): 1.29 mₑ at 13° from b, 8.13 along a and 64 normal to the ab plane, with a harmonic mean of 3.28. Their density-of-states mass, with all bands and valleys, is 3.45 mₑ. At the edge's own wavevector, the next band lies 1.12 eV higher. Among the states within 0.1 eV of the edge, that vertical distance falls to about 0.82 eV.", "Holes, whose edge lies at the zone-boundary point k = (0.5, 0.5, 0.5): 3.02 mₑ along b, 12.4 at 5° from the normal to the bc plane and 630 normal to the ab plane, with a harmonic mean of 7.25. Their density-of-states mass, with all bands and valleys, is 5.54 mₑ. At the edge's own wavevector, the next band lies 0.81 eV lower. Among the states within 0.1 eV of the edge, that vertical distance falls to about 0.69 eV.", "The remaining notes are on the crystal's structure and ground state.", "Its volume ends 7% smaller and its cell's a ends 9% shorter than in the measured structure from which it began. The calculation leaves out thermal and zero-point expansion.", "In our tests on crystals of molecules, so narrow a gap in r²SCAN+rVV10 was typically 25 to 40% narrower than HSE06's, which may itself be too narrow."], "on_the_method": {"known_error": "We have no test on crystals of molecules or on bands as narrow as its electrons' and holes', whose masses depend strongly on the functional, and whose real carriers often hop as small polarons."}}, "run_times": {"this_property": ["r²SCAN+rVV10 single point with band energies, 5 runs (72 atoms, 24 k-points): from 24 s (bands at 58 k-points) to 1.8 min (bands at 320 k-points) on 16 vCPUs, summing to 4.3 min.", "BoltzTraP2, band interpolation and Boltzmann transport (72 atoms, 2 bands, 454 irreducible k-points): 3 s on 4 vCPUs (AMD EPYC).", "Together these used 69 vCPU-minutes."]}}